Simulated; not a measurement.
{"formula": "K3Ce3PuS8", "space_group": "R-3m", "property": "orbital make-up of the electronic states", "method": {"name": "r²SCAN+rVV10, with Löwdin's projections of the states", "program": "our DFT code", "known_error": "In our tests on 61 crystals, our DFT code and VASP agreed within 0.05 eV on a centre and 1 point on a share nine times in ten, but another choice of orbitals often changes a share by 10 to 60% of itself, and typically moves a centre by 0.1 eV, or by 0.3 for an early metal's d and 0.7 for a metal's p."}, "notes": ["Our DFT code projects the states on free atoms' orbitals, made orthogonal by Löwdin's method, and our own script averages over energy, so counts and shares are approximate.", "A shell's centre is the mean energy of the middle 80% of its filled states, over all its element's atoms, and its marks are the means around their 10% and 90% points. Its count includes its share of the bonds, so a formally empty shell has one too.", "Energies are from the Fermi level, and states are counted down to −12 eV, or −17 for K 3p, Ce 5d, Pu 6d and S 3p. A shell may have gaps between its marks, so its centre is a mean and needn't be a level. Weight in a distant band can pull a mark far out, and the centre too.", "In reality the 5f states of Pu are much changed by spin–orbit coupling and by correlation, which are left out, so their figures are only a rough guide.", "Densities of states are of both spins, and are converged to about 5%, except beside narrow peaks and in dips. Those at the Fermi level are averaged over about 0.1 eV, so beside a steep edge they take in its tail.", "The empty d shell of K isn't projected on, though those of Ca, Sr and Ba are. So the other atoms' figures take in part of that weight, and can read up to about a fifth higher than they would beside one of those three.", "Most metals' empty p shells aren't projected on, so their neighbours' counts and shares take in part of that weight.", "The d shells of Ce and Pu are wide enough to take in part of the neighbours' states, so their weight in the filled states and at the Fermi level can be too high.", "These states are calculated without spin–orbit coupling, which would split Ce 4f.", "The remaining notes are on the crystal's structure and ground state.", "r²SCAN leaves the 4f electron of trivalent Ce at the Fermi level, which can make an insulator a metal. A partly filled 4f shell has several states in r²SCAN, and a calculation can end in one that is up to 0.1 eV per atom above the lowest.", "A partly filled 5f shell has several states in r²SCAN, and a calculation can end in one that is up to 0.1 eV per atom above the lowest, with another gap and another ranking of the magnetic orders.", "r²SCAN+rVV10 can give a metal moments that are too large, or that the real one lacks, and can choose the wrong order."], "caution": "The crystal's structure or ground state is in some doubt; see the notes after the results.", "values": {"filled_shells": {"K 3p": {"electrons_per_atom": 6.0, "centre_eV": -13.99, "lower_mark_eV": -14.1, "upper_mark_eV": -13.8}, "Ce 5d": {"electrons_per_atom": 1.8, "centre_eV": null, "lower_mark_eV": null, "upper_mark_eV": -2.3}, "Ce 4f": {"electrons_per_atom": 1.1, "centre_eV": -0.6, "lower_mark_eV": -2.4, "upper_mark_eV": 0.0}, "Pu 6d": {"electrons_per_atom": 2.1, "centre_eV": null, "lower_mark_eV": null, "upper_mark_eV": -2.4}, "Pu 5f": {"electrons_per_atom": 5.2, "centre_eV": -1.05, "lower_mark_eV": -2.4, "upper_mark_eV": -0.2}, "S 3p": {"electrons_per_atom": 4.7, "centre_eV": -2.63, "lower_mark_eV": -3.6, "upper_mark_eV": -1.8}}, "states_at_the_fermi_level_per_eV_per_atom": 1.0, "mean_states_per_eV_per_atom_in_ranges_from_the_fermi_level": {"−1.5 to 0 eV": 0.31, "−0.3 to 0 eV": 0.64, "0 to 0.3 eV": 0.25, "0 to 1.5 eV": 0.87}, "shares_at_the_fermi_level_percent": {"Ce 4f": 74, "Pu 5f": 23, "S 3p": 2, "Ce 5d": 1}, "states_at_the_fermi_level_per_eV_per_atom_of_its_element": {"Ce 5d": 0.027, "Ce 4f": 3.72, "Pu 6d": 0.008, "Pu 5f": 3.52, "S 3p": 0.03}}, "structure": {"cell": {"a": 8.307, "c": 21.878}, "sites": [["K", "9d", 0.5, 0, 0.5], ["Ce", "9e", 0.5, 0, 0], ["Pu", "3a", 0, 0, 0], ["S", "6c", 0, 0, 0.2638], ["S", "18h", 0.1635, 0.8365, 0.0666]], "relaxed_in": "r²SCAN+rVV10", "starting_structure": "a calculated one from the Alexandria database"}, "ground_state": {"method": "r²SCAN+rVV10", "program": "our DFT code", "energy_above_hull_meV_per_atom": 17, "magnetic_order": "ferromagnetic", "kind_of_order_is_decided_in_this_method": false}, "notes_on_the_results": {"notes": ["Part of Ce 5d lies far down, among the s bands, which pull its lower mark down to −12.2 eV, and can pull its centre too, which comes out at −3.98 eV, so neither is given as a value.", "Part of Pu 6d lies far down, among the s bands, which pull its lower mark down to −12.3 eV, and can pull its centre too, which comes out at −4.81 eV, so neither is given as a value.", "Within 1.5 eV of the Fermi level the density of states, per eV and atom and averaged over about 0.1 eV, is highest (4.87) at the upper end of that range. Unaveraged, it is under 0.002, as in a gap or a very light band, from about +0.08 to +0.58 eV.", "The remaining notes are on the crystal's structure and ground state.", "The ground state's moments on plutonium are the spins alone, without the orbital moments that spin–orbit coupling brings. The real moments on plutonium, and their order, may be quite different, or they may vanish.", "The magnetic order is undecided, since the lowest states are too close to rank with confidence.", "The ground state's Fermi level lies less than 0.1 eV below a gap of about 0.5 eV, with 1 hole between them for every 15 atoms. r²SCAN puts the filled 5f levels of plutonium too high and the empty ones too low, which can close a gap, and then makes its magnetic order unreliable."]}, "run_times": {"this_property": ["Our DFT code, r²SCAN+rVV10 single point with density of states (15 atoms, 5×5×5 k-mesh, 900-point k-mesh for the density of states, spin-polarised): 4.8 min on 16 vCPUs (Intel Xeon)."]}}